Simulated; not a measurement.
{"formula": "CrV2MoO6", "space_group": "R3", "property": "lattice thermal conductivity", "of": {"temperature_K": 300}, "method": {"name": "the phonons' Boltzmann equation with three-phonon, four-phonon and isotope scattering but none by spins, and wave-like tunnelling between branches, on forces from r²SCAN+U", "program": "Our DFT code, phono3py 4.13 and FourPhonon 1.3, with our own scripts for the force constants", "known_error": "In our test of r²SCAN near 300 K on 44 crystals that are bonded in three dimensions, it lay typically 13% above single crystals' measured values and 50% above polycrystals', and one in ten was off by a factor of 2. None of those was a metal or a magnet, or held hydrogen."}, "notes": ["Cr and Mo are ordered here on sites with like surroundings, over which a real sample may mix them at random. The conductivity is the ordered model's. Scattering by disorder is left out, so the disordered alloy's may be several times lower, above all where it mixes unlike masses.", "The conductivity is a mean over directions, for the perfect lattice as it is at 0 K, whether or not that survives to this temperature.", "The force constants were fitted to the forces in 70 randomly displaced supercells, with Born charges found by perturbation theory in our DFT code with PBEsol+U, on the crystal as relaxed in that, with a U of 2.8 eV on Cr, 4.38 eV on Mo and 2.4 eV on V.", "The forces are those of the antiferromagnetic state that was calculated, at 0 K. Heat that the spins carry is left out, and so is their scattering of phonons. That scattering would lower the lattice's part, above all where the spins are disordered. In our test at 300 K, MnF₂, MnO and MnTe, and NiO and Fe₂O₃ with a U, came out at 0.7 to 1.4 times their measured conductivities, but Cr₂O₃ at 3.4 times.", "The strongest bonds set the cubic forces' share, which says little of a loosely held atom.", "The carriers' medians are weighted by the heat that each mode carries, and that of the free path needn't be the product of the other two. These medians follow whichever modes still carry the heat, so more scattering can raise them.", "Branches are counted from the lowest at each wavevector.", "The phonons' mesh has 1,089 wavevectors, and a listed mode's share of the heat is that of all its equivalent wavevectors together. The modes nearest Γ also stand for the longer waves that the mesh misses, so their shares, and those of the lowest frequencies, depend on the mesh.", "Tunnelling between branches is in the conductivity, and is left out of the shares of the heat and of the medians.", "The grains' walls are taken to scatter every phonon. The values by axis within one grain include tunnelling.", "An element's sites are numbered in the order in which the structure lists them.", "The heat capacity and the diffusivity too are the vibrations' alone.", "Wavevectors q are in the reciprocal axes of the conventional cell.", "The remaining notes are on the crystal's structure and ground state.", "In r²SCAN+U, our DFT code puts Mo₂O₃, of which our lists have no measured sample, 0.2 eV per Mo below a mixture of Mo and MoO₂, with the metal at its fitted energy. VASP, whose U acts on other orbitals, puts it 0.1 eV above. So the energy of a reaction in which trivalent Mo changes its valence is unsure by a few tenths of an eV per Mo, which can bear on the energy above the hull.", "The gap in r²SCAN+U may be too narrow, but a U on Mo or W can also open a gap in a crystal that is really a metal.", "r²SCAN+U can choose the wrong magnetic order, or give one to a crystal that really has none."], "structure": {"cell": {"a": 5.084, "c": 14.056}, "sites": [["Cr", "3a", 0, 0, 0], ["V", "3a", 0, 0, 0.1971], ["V", "3a", 0, 0, 0.6958], ["Mo", "3a", 0, 0, 0.4992], ["O", "9b", 0.0176, 0.3495, 0.2661], ["O", "9b", 0.0423, 0.6806, 0.7618]], "relaxed_in": "r²SCAN+U (U = 1 eV on Cr, 1 eV on V and 2.7 eV on Mo)", "starting_structure": "a calculated one from the Alexandria database"}, "values": {"conductivity_W_per_m_K": 19, "conductivity_by_axis_W_per_m_K": {"a": 18, "b": 18, "c": 21}, "isotopically_pure_conductivity_W_per_m_K": 19, "conductivity_in_100_nm_grains_W_per_m_K": 10, "conductivity_by_axis_within_one_100_nm_grain_W_per_m_K": {"a": 9.9, "b": 9.9, "c": 12}, "frequency_below_which_heat_is_carried_in_100_nm_grains_cm-1": {"50%": 120, "90%": 253}, "percent_of_heat_by_the_lowest_three_branches_in_100_nm_grains": 77, "lattice_thermal_diffusivity_mm2_per_s": 6.5, "isochoric_heat_capacity_MJ_per_m3_K": 2.95, "heat_carriers": {"median_free_path_nm": 68, "median_speed_km_per_s": 3.9, "median_lifetime_ps": 16, "percent_of_heat_capacity_that_carries_half_the_heat": 0.98}, "frequency_below_which_heat_is_carried_cm-1": {"50%": 88, "90%": 212}, "percent_of_heat_by_frequency_cm-1": {"0 to 50": 17, "50 to 100": 39, "100 to 150": 27, "150 to 200": 7, "200 to 250": 5, "250 to 300": 3, "over 300": 3}, "percent_of_heat_by_branch": {"1": 33, "2": 25, "3": 28, "4": 2, "5": 1, "6": 1, "7 to 30": 9}, "modes_that_carry_the_most_heat": [{"branch": 3, "at": "q = (1/11, 0, 0)", "equivalent_wavevectors": 6, "frequency_cm-1": 53, "speed_km_per_s": 7.7, "lifetime_ps": 65, "percent_of_heat": 7.2}, {"branch": 3, "at": "q = (0, 0, 1/3)", "equivalent_wavevectors": 2, "frequency_cm-1": 61, "speed_km_per_s": 7.5, "lifetime_ps": 82, "percent_of_heat": 3.9}, {"branch": 1, "at": "q = (1/11, 0, 1/3)", "equivalent_wavevectors": 6, "frequency_cm-1": 39, "speed_km_per_s": 3.7, "lifetime_ps": 140, "percent_of_heat": 3.7}, {"branch": 2, "at": "q = (1/11, 0, 0)", "equivalent_wavevectors": 6, "frequency_cm-1": 31, "speed_km_per_s": 4.4, "lifetime_ps": 85, "percent_of_heat": 3.0}, {"branch": 1, "at": "q = (1/11, 0, 0)", "equivalent_wavevectors": 6, "frequency_cm-1": 26, "speed_km_per_s": 4.2, "lifetime_ps": 88, "percent_of_heat": 2.9}, {"branch": 2, "at": "q = (0, 1/11, 1/3)", "equivalent_wavevectors": 6, "frequency_cm-1": 41, "speed_km_per_s": 4.1, "lifetime_ps": 66, "percent_of_heat": 2.0}, {"branch": 3, "at": "q = (1/11, 0, 1/3)", "equivalent_wavevectors": 6, "frequency_cm-1": 81, "speed_km_per_s": 7.4, "lifetime_ps": 19, "percent_of_heat": 2.0}, {"branch": 3, "at": "q = (1/11, 1/11, 0)", "equivalent_wavevectors": 6, "frequency_cm-1": 91, "speed_km_per_s": 7.4, "lifetime_ps": 24, "percent_of_heat": 2.0}], "heat_capacity_weighted_anharmonic_linewidth_percent_of_frequency": 0.89, "cubic_forces_at_classical_thermal_displacements_percent_of_harmonic": 15, "four_phonon_percent_of_heat_carrying_phonons_scattering": 2, "tunnelling_percent_of_conductivity": 1}, "ground_state": {"method": "r²SCAN+U", "program": "our DFT code", "energy_above_hull_meV_per_atom": 15, "magnetic_order": "antiferromagnetic"}, "notes_on_the_results": {"notes": ["The conductivity would be 2% higher without four-phonon scattering, and unchanged in the relaxation-time approximation.", "Our own correction for the longest sound waves, which phono3py's mesh samples poorly, gives 13% of the conductivity.", "By the fitted force constants, the lowest optical mode at Γ is 211 cm⁻¹, moving the atoms mostly along c, with 44% of its kinetic energy on Mo, 39% on V (36% on V1) and 12% on Cr; and the lowest mode of the waves that double the cell, at q = (0, 1/2, 1), is 120 cm⁻¹, with 37% of its kinetic energy on Mo, 29% on V (15% on V2 and 14% on V1), 23% on O (12% on O1 and 11% on O2) and 11% on Cr. A mode can be low because its atoms are heavy, so these shares needn't show which atom is held most loosely.", "A separate calculation of its harmonic spectrum, by frozen waves, found no imaginary mode at its own wavevectors."]}, "run_times": {"this_property": ["Drawing of randomly displaced supercells: 2 s on 4 vCPUs (AMD EPYC).", "Our DFT code, r²SCAN+U single point, 74 runs (spin-polarised): from 33 s (60 atoms, 2×2×2 k-mesh) to 3.8 min (100 atoms, 18 k-points) on 16 vCPUs (AMD EPYC), summing to 1.7 h.", "Our DFT code, PBEsol+U single point, 4 runs (20 atoms, spin-polarised): from 7 s (32 k-points, light settings) to 15 s (49 k-points) on 4 vCPUs (AMD EPYC), summing to 44 s.", "Our DFT code, PBEsol+U single point (20 atoms, 242 k-points, spin-polarised): 17 s on 16 vCPUs (AMD EPYC).", "Our DFT code, PBEsol+U search for the lowest filling of the orbitals, 2 runs (20 atoms, 16 k-points, spin-polarised, light settings): 7 to 48 s each on 4 vCPUs (AMD EPYC).", "Our DFT code, PBEsol+U relaxation (20 atoms, 49 k-points, spin-polarised, 6 steps): 13 s on 16 vCPUs (AMD EPYC).", "Our DFT code, PBEsol+U single point with band energies, 3 runs (20 atoms, 242 k-points, spin-polarised): from 16 s (bands at 7 k-points) to 21 s (bands at 48 k-points) on 16 vCPUs (AMD EPYC), summing to 54 s.", "Our DFT code, PBEsol+U DFPT permittivity and Born charges with their ground state (20 atoms, 108 k-points, further k-points of its own for the field's response, spin-polarised): 52 s on 16 vCPUs (AMD EPYC).", "phono3py and FourPhonon, phonon Boltzmann transport with three-phonon scattering and randomly sampled four-phonon processes, after a fit of force constants to given forces (10 atoms, 1,089 three-phonon q-points): 4.1 min on 16 vCPUs (AMD EPYC).", "Together these used 30 vCPU-hours."]}}